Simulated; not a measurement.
{"step": "cyclo[C(CHCH)CCHCHCH]* + O* → cyclo[C(CCH)CCHCHCH]* + OH*", "face": "Ir(211)", "about": "Part of a network of reactions for the thermal atomic layer deposition of Ir on itself. The slab was cut from the crystal at rev-vdW-DF2's lattice (a = 3.859 Å), and is 8.5 Å thick, with its lowest 50% of atoms held. It has (111) terraces three atoms wide, between (100) steps. In rev-vdW-DF2's tests of this slab with Cl, CO and an adatom, a finer k-mesh than the energies' moved an energy of adsorption by up to 0.008 eV (0.4%), a wider cell (where the site was the same) by 0.009 eV (0.5%), and more held layers by 0.02 eV (1.2%), where the percentages are of those energies' mean size.", "method": "Plane-wave PAW DFT in our DFT code. rev-vdW-DF2 made the structures and vibrations, from starts that learned potentials proposed, and r²SCAN+rVV10, optB88-vdW and RPBE are single points on those structures. optB88-vdW is close kin to rev-vdW-DF2, so their agreement shows little, and RPBE has no dispersion, so it binds large fragments too weakly. A star marks what is adsorbed. Each fragment is alone in its cell on a clean face, where a film that grows is crowded and rough. Energies are electronic, with no zero-point energy unless they say so. The slab is Ir72, with its lowest 36 atoms held, in a cell of 1.09 nm² by 25 Å, with a dipole correction. Its k-mesh is 2×2 shifted for structures and 3×3 shifted for energies, which are extrapolated from a Gaussian smearing of 0.2 eV. Each energy had a search for lower electronic states. rev-vdW-DF2's also tested for a magnet, and the other methods have spin only where it found one. Wavenumbers are with the slab held still, so by the reduced mass the stretch of a bond to one of its atoms is too low, by up to about half where that atom is much the lighter. Reactants and products are each at their lowest found, and apart, from runs that aren't among those timed here. Atoms count as bonded within 1.22 times the sum of their covalent radii plus 0.1 Å, and hollows of different stacking aren't told apart.", "search": "The learned potential PET-MAD began 18 scans and 40 guesses with the bonds half made, and refined the lowest, which it also tried at 24 other places. Another learned potential climbed from 32 copies of the lowest tops. DFT tried 4 of the lowest paths, and a lower one may exist. Moves between sites and conformers are taken to be faster than the step. One calculator jumped between all these structures, which is the likely cause of any warning on its trajectory's energy.", "known_errors": ["Against 15 barriers of small molecules on Ru, Rh, Ir and NiAl, derived from measurements (three are those of functionals that match molecular beams, one of them RPBE), the mean absolute error was 0.41 eV (46% of the mean size) in rev-vdW-DF2, 0.50 (55%) in r²SCAN+rVV10, 0.35 (39%) in optB88-vdW and 0.16 (18%) in RPBE. On average rev-vdW-DF2 put the 7 from the gas 0.56 eV (77%) too low, the 5 splittings on the surface 0.29 eV (31%) too low and the 3 recombinations 0.28 eV (22%) too high. In rev-vdW-DF2, 29 differences between them of over 0.2 eV (0.87 on average) were 58% off, and 86% had the right sign. So rev-vdW-DF2 missed our pass mark (0.2 eV and 25%, with differences under 50% off and 85% right in sign). RPBE met it. Trends between faces are barely tested. No measured case had a halogen, a precursor or a large ligand, or was on Mo or a silicide.", "A random 162 steps were searched again on PET-MAD alone, about three times as hard and from another seed. In rev-vdW-DF2 its top was over 0.1 eV lower (about 14% of a typical barrier) in 24, and that much higher in 11. Only 10 of the lower ones were converged saddles that lead to the products, and those were at most 0.5 eV lower.", "As a test of the program alone, VASP made r²SCAN+rVV10 single points on the same structures for 1099 steps of smaller fragments without spin. Its barriers differed from our DFT code's by a mean 0.004 eV (0.6% of their mean size), and by at most 0.03."], "outcome": "The top is a saddle that was converged on DFT's forces, with a negative curvature along its mode. DFT relaxations from its two sides gave the structures before and after it. Those could stop at 0.05 eV/Å, so either may be a shelf and no true minimum.", "top_above_the_reactants_eV": {"rev-vdW-DF2": 2.11, "r²SCAN+rVV10": 2.4, "optB88-vdW": 1.93, "RPBE": 1.72, "range": "0.68 eV, 33% of their mean size (0.47 eV without RPBE)"}, "reaction_energy_eV": {"rev-vdW-DF2": -0.05, "r²SCAN+rVV10": -0.17, "optB88-vdW": 0.01, "RPBE": -0.03, "range": "0.18 eV, of values near zero (0.18 eV without RPBE)", "signs": "too near zero to tell"}, "rates": {"about": "By transition-state theory, at kT/h over the highest in free energy of the top and the two sides, with no tunnelling, diffusion or count of equivalent paths. Where two fragments meet, a constant is per site, and is to be multiplied by both coverages. The adsorbate's atoms vibrate harmonically on a rigid slab, with imaginary modes and those under 50 cm⁻¹ raised to that, which understates the entropy of what is loosely bound.", "°C": [200, 300, 400], "forward": {"rev-vdW-DF2_zero_point_change_to_the_top_eV": -0.14, "rev-vdW-DF2_prefactor_over_the_top_at_300_°C_per_s": "2.9e+13", "log10_rate_constant_per_s": {"rev-vdW-DF2": [-7.6, -3.9, -1.2], "r²SCAN+rVV10": [-10.7, -6.4, -3.4], "optB88-vdW": [-5.7, -2.3, 0.2], "RPBE": [-3.4, -0.4, 1.7], "range": [7.3, 6.0, 5.1], "range_without_RPBE": [5.0, 4.1, 3.6]}}, "backward": {"rev-vdW-DF2_zero_point_change_to_the_top_eV": -0.14, "rev-vdW-DF2_prefactor_over_the_top_at_300_°C_per_s": "1.4e+13", "log10_rate_constant_per_s": {"rev-vdW-DF2": [-8.4, -4.6, -1.9], "r²SCAN+rVV10": [-12.7, -8.2, -5.0], "optB88-vdW": [-5.8, -2.4, -0.1], "RPBE": [-4.0, -0.9, 1.2], "range": [8.7, 7.3, 6.2], "range_without_RPBE": [6.9, 5.8, 4.9]}}}, "in_rev-vdW-DF2": {"apart": {"cyclo[C(CHCH)CCHCHCH]*": "C to 2 Ir (×2); C to 1 Ir (×5)", "O*": "O to 2 Ir", "cyclo[C(CCH)CCHCHCH]*": "C to 2 Ir (×3); C to 1 Ir (×4)", "OH*": "O to 2 Ir"}, "along_the_path": {"before": {"eV_against_the_top_on_the_structures_mesh": -1.3, "parting_C3–H4_Å": 1.1, "forming_H4–O13_Å": 2.8, "bonded": "C to 2 Ir (×2); C to 1 Ir (×2); O to 2 Ir"}, "top": {"eV_against_the_top_on_the_structures_mesh": 0.0, "parting_C3–H4_Å": 1.49, "forming_H4–O13_Å": 1.27, "bonded": "C to 2 Ir (×2); C to 1 Ir (×2); O to 2 Ir"}, "after": {"eV_against_the_top_on_the_structures_mesh": -1.15, "parting_C3–H4_Å": 3.44, "forming_H4–O13_Å": 0.98, "bonded": "C to 2 Ir (×3); C to 1 Ir; O to 2 Ir"}}, "at_the_top": {"bonds_to_the_slab_Å": {"C1–Ir(s)": [2.04, 2.21], "C3–Ir(s)": [2.14], "C6–Ir(s)": [2.04, 2.21], "C7–Ir(s)": [2.17], "O13–Ir(s)": [2.02, 2.09]}, "own_bonds_Å": {"C1–C3": 1.45, "C3–C5": 1.43, "C5–C6": 1.5, "C6–C7": 1.47, "C7–C9": 1.45, "C5–C11": 1.43, "C9–C11": 1.39}, "bader_charge_e": -1.09, "bader_charges_e": {"C1": -0.23, "C3": -0.24, "C5": -0.01, "C6": -0.26, "C7": -0.11, "C9": -0.03, "C11": -0.01, "O13": -0.86}, "work_function_eV": {"clean": 5.53, "with_it": 5.07}, "d_band_centre_of_the_bonded_atoms_when_clean_eV": -2.05, "largest_move_of_a_slab_atom_Å": 0.13, "wavenumbers_cm-1": "1696i 99 141 204 218 249 281 327 361 372 422 478 516 565 618 648 702 745 760 775 805 882 924 1006 1034 1069 1081 1102 1129 1156 1239 1270 1320 1391 1414 2960 3089 3113 3128", "structure_Å": "C1 0.00 0.00 0.63; H2 -0.90 -0.06 1.27; C3 1.23 -0.63 1.06; H4 2.34 0.27 1.49; C5 1.12 -1.94 1.62; C6 -0.07 -2.86 1.43; C7 0.26 -4.07 2.18; H8 -0.49 -4.76 2.59; C9 1.57 -3.88 2.77; H10 2.07 -4.61 3.41; C11 2.07 -2.63 2.43; H12 3.04 -2.22 2.71; O13 3.25 1.16 1.52; Ir(s) -0.21 -0.98 -1.33; Ir(s) 0.16 1.58 -0.63; Ir(s) 2.29 -0.23 -0.75; Ir(s) 0.55 -4.49 0.08; Ir(s) -1.62 -2.74 0.11; Ir(s) 2.63 2.41 0.07; Ir(s) 4.68 0.62 0.10"}}, "run_times": ["a search for a fragment's poses with the learned potential PET-MAD (84 atoms): 948 s on 16 vCPUs (Intel Xeon).", "a search for a step's saddles with the learned potential PET-MAD (85 atoms): 1,019 s on 16 vCPUs (AMD EPYC).", "rev-vdW-DF2 search for a saddle and its ends in our DFT code, with the learned potential PET-MAD choosing the steps, 2 runs (85 atoms): 1,667 to 2,738 s each on 16 vCPUs (Intel Xeon).", "rev-vdW-DF2 relaxation of a slab in our DFT code (72 atoms): 37 s on 16 vCPUs (AMD EPYC).", "rev-vdW-DF2 single point on a slab in our DFT code, with a search for lower electronic states, 3 runs (72 to 85 atoms): 23 to 1,089 s each on 16 vCPUs (AMD EPYC, Intel Xeon).", "r²SCAN+rVV10 single point on a slab in our DFT code, with a search for lower electronic states, 2 runs (72 to 85 atoms): 120 to 196 s each on 16 vCPUs (AMD EPYC).", "optB88-vdW single point on a slab in our DFT code, with a search for lower electronic states, 2 runs (72 to 85 atoms): 48 to 350 s each on 16 vCPUs (AMD EPYC, Intel Xeon).", "RPBE single point on a slab in our DFT code, with a search for lower electronic states, 2 runs (72 to 85 atoms): 37 to 147 s each on 16 vCPUs (AMD EPYC, Intel Xeon).", "searches for saddles and their ends with a learned potential, and not DFT (85 atoms): 18 s on one shared H100.", "rev-vdW-DF2 force constants of an adsorbate by finite differences in our DFT code, 3 runs (85 atoms): 603 to 1,528 s each on 16 vCPUs (AMD EPYC, Intel Xeon)."]}